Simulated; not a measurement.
{"formula": "Zn2VO4", "space_group": "P4_122", "property": "thermal expansion", "method": {"name": "harmonic phonons by finite displacements in r²SCAN+U", "program": "Our DFT code for the forces and phonopy 4.13 for the interpolation, with our own scripts for the force constants and sums", "known_error": "In our tests of r²SCAN, 11 of 136 crystals with a measured structure had an imaginary mode, and in 7 crystals whose lowest mode was at 20i to 73i cm⁻¹, VASP's lay within 9 cm⁻¹ of it."}, "notes": ["Its magnetic state has less symmetry than its space group, as has any distortion that comes with it, which can split modes, and where it makes two kinds of one named point, the softer is listed.", "The remaining notes are on the crystal's structure and ground state.", "r²SCAN+U can choose the wrong magnetic order, or give one to a crystal that really has none.", "A U can give moments to a compound with one d electron that really has none, as it does the metal SrVO₃, and VO₂, whose ions really pair."], "caution": "Some of these results are doubtful; see the notes after them.", "structure": {"cell": {"a": 5.943, "c": 8.365}, "sites": [["Zn", "4a", 0, 0.2468, 0], ["Zn", "4c", 0.2524, 0.2524, 0.375], ["V", "4b", 0.5, 0.2437, 0], ["O", "8d", 0.0264, 0.269, 0.7501], ["O", "8d", 0.2695, 0.486, 0.9828]], "relaxed_in": "r²SCAN+U (U = 1 eV on V)", "starting_structure": "a calculated one from the Alexandria database"}, "values": {"mean_linear_expansion_at_300_K_1e-6_per_K": null}, "ground_state": {"method": "r²SCAN+U", "program": "our DFT code", "energy_above_hull_meV_per_atom": 19, "magnetic_order": "antiferromagnetic"}, "notes_on_the_results": {"notes": ["No expansion was calculated, since the quasi-harmonic approximation needs every phonon to be real.", "There are imaginary modes at 6 of the 6 wavevectors that were calculated. The lowest calculated mode is 246i cm⁻¹ at Γ. It has 83% of its kinetic energy on O. O moves furthest. So the crystal would distort at 0 K, unless zero-point motion prevents it. Heat can make such a structure stable, which harmonic phonons can't show."]}, "run_times": {"this_property": ["Our DFT code, r²SCAN+U single point, 194 runs (spin-polarised): from 88 s (28 atoms, 128 k-points) to 7.7 min (56 atoms, 64 k-points) on 16 vCPUs, summing to 12 h.", "Our DFT code, PBEsol+U single point, 4 runs (28 atoms, spin-polarised): from 37 s to 44 s (both of those: 32 k-points) on 4 vCPUs (AMD EPYC), summing to 2.8 min.", "Our DFT code, PBEsol+U single point (28 atoms, 150 k-points, spin-polarised): 70 s on 16 vCPUs (AMD EPYC).", "Our DFT code, PBEsol+U search for the lowest filling of the orbitals, 2 runs (28 atoms, 8 k-points, spin-polarised, light settings): 2.1 to 7.3 min each on 4 vCPUs (AMD EPYC).", "Our DFT code, PBEsol+U relaxation, 2 runs (28 atoms, spin-polarised): 32 s (32 k-points, 7 steps) and 73 s (36 k-points, 14 steps) on 16 vCPUs (AMD EPYC).", "Our DFT code, PBEsol+U single point with band energies, 3 runs (28 atoms, 150 k-points, spin-polarised): from 60 s (bands at 49 k-points) to 67 s (bands at 79 k-points) on 16 vCPUs (AMD EPYC), summing to 3.1 min.", "Our DFT code, PBEsol+U DFPT permittivity and Born charges with their ground state (28 atoms, 72 k-points, 288-point k-mesh for the field's response in a reduced basis, spin-polarised): 7.3 min on 32 vCPUs (AMD EPYC).", "phonopy, phonon spectrum and thermal properties from given force constants (28 atoms): 8 s on 4 vCPUs (AMD EPYC).", "phonopy, phonon density of states from given force constants (28 atoms): 4 s on 4 vCPUs (AMD EPYC).", "Together these used 197 vCPU-hours."]}}